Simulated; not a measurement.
{"material": "amorphous SiO₂/largely crystalline HfO₂ with an oxide layer of Tm, at 10.9×10¹⁴ cations/cm²", "family": "thinner and thicker dipole layers between amorphous silica and largely crystalline hafnia", "design": {"dopant": "Tm", "codopant": null, "share": 50, "cations": 12}, "added_cations_1e14_per_cm2": {"Tm": 10.88}, "method": "Learned potentials made this structure. NEP89 quenched the two films, and PET-MAD relaxed them, and then, with every mass set to 25 u, melted the middle of the stack at 5000 K, held it at 3200 K for 4.5 ps, cooled it to 1400 K in 9 ps and then to 100 K, and relaxed it. r²SCAN in our DFT code at 500 eV (PAW, Γ point, dipole correction) then relaxed it for up to 12 steps, towards 0.12 eV/Å. Atoms tagged 0 stayed where the potentials put them, and those tagged 2 moved as one body. The undoped stacks' and crystalline oxides' values were calculated beforehand in our DFT code, with the same PAW files. A threshold shift is the vacuum step of a blank, which is the same stack with a layer of HfO₂, less this stack's. The learned potential is poor for open 4f shells, so it melted Lu in place of Tm, and only the DFT relaxation tells the two apart. There Tm is trivalent, with its 4f electrons held in the core, so their levels are left out of the gap. The blank's layer has as many cations as this one. What HSE06 adds to the blank is taken from a blank with eight. No cell was tested for whether bonds still join the silica to the hafnia.", "check_against_measurements": "At this dose the method failed its check. With La, Al and Y, mean shifts from the blank were 0.37 V off, where predicting no shift gives 0.29, though the three came out in the measured order. From the stack with no layer, which wasn't the check's zero, they were 0.20 V off. The measured values were interpolated or scaled from other doses, and the other elements and quantities are unchecked at this one. No measured shift was compared for Tm.", "limits": "There is no silicon channel, gate metal or fixed charge, and the layer was put at the interface by hand. The potentials have no explicit long-range electrostatics. PET-MAD's energies favour large dipoles more than r²SCAN's do, so it probably exaggerates differences between layers. The slab's free faces can set its gap. The melt's height is fixed by an assumed volume for each oxide, which the added thickness mostly repeats.", "note": "This is one small glass. Its step scatters from glass to glass by 0.6 to 1.2 V, depending on the layer, so only the mean of many is a prediction. A state's shares are as our DFT code divides it among the atoms, and another division would give other shares.", "caution": "Some of these results are doubtful; see the notes after them.", "zero_of_the_shifts": "The blank only adds HfO₂ to HfO₂, which should shift nothing, yet its vacuum step lies 0.41 ± 0.05 V from that of the stack with no layer, for an unknown cause. So the zero of these shifts is unsure by about that much, and those from the blank were mostly more negative than the measured ones. This layer's mean shift is negative from the blank and positive from the stack with no layer, so the calculation doesn't show which way it moves a threshold.", "threshold_shift_of_all_cells_V": {"mean": -0.392, "standard_error": 0.08, "cells": 128, "mean_from_the_stack_with_no_layer": 0.018}, "r2SCAN": {"vacuum_step_hafnia_less_silica_eV": -1.655, "slab_gap_eV": 3.855, "highest_filled_state_shares": {"O": 0.96, "Si": 0.01, "Hf": 0.01, "Tm": 0.02}, "lowest_empty_state_shares": {"O": 0.39, "Si": 0.0, "Hf": 0.6, "Tm": 0.01}, "threshold_shift_V": 0.091, "largest_force_left_eV_per_angstrom": 0.1, "dopants": {"Tm": {"effective_coordination_number": 5.54, "oxygen_bond_angstrom": 2.213, "share_of_its_oxygens_on_Si": 0.47, "share_of_its_oxygens_on_Hf": 0.62}}, "Si_O_Si_bridges": 38, "oxygens_on_one_Si": 21, "O_O_bonds": 0}, "structure_from_the_learned_potentials": {"cell_angstrom": [10.5, 10.5, 30.0], "elements": "O O O O O O Si O O O O O Si Si O O Si O O Si O O Si Si O O O Si O Si Si O O O O O Si O O O Si O O Si Si Si O Si Si Si Si Si O O Si Si O O O O O Si O O Si O O O O O O O Hf O Hf Hf O Hf Hf Hf O Hf O O O O O O O Hf Hf O Hf Hf O O O O Hf O O O Hf O O O O Hf O O O O O Hf O O O Hf Hf Hf O Hf O O O Hf Hf O O O O O O O O O O Hf Hf O O O Hf O Tm O O O O O Tm Tm Tm Tm Tm O O O O O Tm O Tm O O O Tm O O Tm O Tm Tm O", "tags": "110111010000111101000011111101010110011010100010111110011111100110000001211121212222122121212111212211212112111221112111122221221122122221211122111111111111111111111111111111", "positions_angstrom": [[6.265, 3.996, 10.811], [2.184, 8.146, 13.283], [5.738, 10.232, 6.114], [10.04, 5.669, 14.266], [2.148, 5.052, 13.621], [5.036, 2.102, 9.609], [6.43, 6.566, 7.343], [8.892, 7.218, 10.585], [1.25, 0.537, 7.227], [0.655, 1.933, 5.107], [3.642, 8.702, 6.553], [6.142, 5.999, 8.864], [7.443, 1.846, 13.041], [5.23, 6.969, 9.805], [10.048, 1.366, 8.922], [4.704, 4.376, 15.988], [0.728, 7.141, 7.744], [2.294, 1.885, 9.232], [9.621, 7.134, 5.197], [8.644, 1.46, 8.082], [10.139, 5.967, 7.501], [3.02, 0.403, 5.434], [0.554, 4.996, 13.118], [5.202, 0.062, 14.719], [7.065, 6.123, 12.144], [6.677, 6.144, 15.482], [6.281, 8.013, 10.484], [0.68, 3.692, 17.376], [0.461, 9.756, 5.002], [5.125, 5.941, 15.89], [0.999, 1.764, 8.264], [0.169, 3.457, 12.993], [2.16, 6.698, 7.091], [0.799, 7.236, 9.382], [7.839, 8.594, 12.617], [4.944, 6.432, 6.628], [1.363, 0.512, 5.611], [7.623, 2.389, 9.016], [3.637, 2.125, 12.477], [7.773, 0.113, 7.856], [3.76, 1.136, 9.392], [8.379, 9.39, 5.685], [4.948, 4.858, 13.183], [7.14, 9.61, 6.742], [4.124, 10.233, 6.492], [3.674, 7.267, 7.263], [0.049, 9.646, 14.063], [10.28, 2.947, 6.092], [0.006, 7.244, 10.821], [7.551, 7.551, 11.47], [1.082, 9.22, 12.9], [6.498, 2.504, 10.201], [7.2, 7.075, 19.111], [0.056, 8.493, 7.148], [9.87, 8.713, 5.695], [3.439, 0.56, 12.27], [6.252, 9.384, 15.341], [0.355, 8.656, 11.553], [3.484, 4.509, 19.292], [1.642, 2.458, 17.73], [1.828, 0.204, 12.622], [9.252, 5.818, 6.145], [8.962, 2.128, 6.63], [4.653, 6.122, 11.097], [5.834, 5.113, 11.867], [9.746, 4.379, 5.501], [3.961, 7.389, 8.858], [6.796, 8.162, 7.406], [7.65, 5.815, 6.55], [4.055, 0.388, 7.985], [0.745, 3.134, 7.407], [3.658, 0.155, 10.689], [5.15, 6.643, 23.468], [5.045, 1.784, 21.125], [8.594, 5.493, 19.094], [9.05, 1.932, 17.344], [5.149, 2.759, 24.941], [8.569, 0.162, 19.842], [3.399, 4.055, 24.571], [10.33, 2.926, 20.76], [1.65, 2.759, 24.944], [6.901, 9.306, 24.569], [10.4, 0.276, 23.183], [6.899, 2.805, 22.987], [8.58, 1.628, 21.359], [5.152, 8.011, 24.939], [5.149, 10.451, 24.993], [8.808, 9.257, 21.278], [3.398, 2.804, 22.986], [3.496, 3.207, 20.907], [3.4, 9.305, 24.569], [5.153, 7.263, 21.192], [6.897, 4.055, 24.571], [1.785, 5.704, 19.414], [1.448, 9.284, 21.178], [1.687, 6.79, 21.288], [3.4, 0.277, 23.18], [10.285, 9.354, 19.207], [8.648, 6.641, 23.469], [10.403, 8.056, 22.983], [8.397, 0.032, 17.782], [8.669, 6.737, 21.309], [10.4, 9.303, 24.57], [10.155, 1.432, 19.345], [3.401, 5.528, 23.182], [7.084, 1.827, 19.15], [3.118, 7.263, 19.15], [1.649, 6.641, 23.467], [1.732, 1.76, 21.235], [4.422, 10.229, 13.263], [4.81, 1.595, 15.48], [8.65, 8.01, 24.94], [8.649, 10.452, 24.998], [6.837, 3.083, 20.781], [2.18, 2.141, 15.075], [8.765, 5.658, 17.131], [10.4, 2.803, 22.989], [3.46, 8.392, 16.888], [10.384, 8.034, 20.829], [3.004, 1.217, 16.615], [8.641, 4.12, 20.721], [5.151, 1.392, 23.469], [3.401, 8.054, 22.984], [1.649, 5.201, 24.994], [5.149, 5.201, 24.996], [7.122, 8.039, 20.944], [1.649, 1.391, 23.471], [8.651, 2.76, 24.944], [7.602, 2.848, 16.395], [6.668, 4.401, 18.944], [8.646, 5.201, 24.997], [6.898, 5.527, 23.181], [10.384, 6.549, 19.319], [6.903, 8.056, 22.984], [1.649, 8.009, 24.938], [6.902, 0.279, 23.181], [1.65, 10.45, 24.997], [3.214, 8.298, 20.933], [10.398, 4.055, 24.573], [1.444, 4.185, 20.719], [1.452, 7.923, 16.649], [4.233, 1.866, 18.132], [8.652, 1.392, 23.472], [10.397, 5.527, 23.183], [10.444, 6.544, 16.151], [5.21, 4.324, 21.156], [6.6, 0.774, 13.955], [7.362, 3.368, 13.549], [10.071, 0.877, 16.02], [0.481, 5.975, 11.766], [3.723, 3.316, 14.139], [10.465, 9.532, 17.012], [5.774, 3.081, 17.35], [8.218, 4.541, 15.07], [0.365, 1.599, 14.007], [10.191, 3.448, 16.11], [10.015, 3.749, 18.621], [3.735, 9.936, 15.638], [1.346, 5.173, 17.403], [6.967, 1.638, 11.485], [8.295, 9.717, 14.235], [6.748, 9.739, 20.073], [5.131, 5.881, 19.444], [2.164, 10.17, 17.662], [8.98, 8.286, 16.096], [4.043, 6.959, 15.18], [6.897, 8.105, 16.953], [5.025, 6.662, 17.368], [8.895, 1.151, 13.282], [5.23, 0.328, 19.207], [3.591, 10.037, 20.168], [3.461, 6.608, 13.148], [1.563, 0.262, 19.68], [5.083, 9.176, 17.854]]}, "structure_after_r2SCAN": {"cell_angstrom": [10.5, 10.5, 30.0], "elements": "O O O O O O Si O O O O O Si Si O O Si O O Si O O Si Si O O O Si O Si Si O O O O O Si O O O Si O O Si Si Si O Si Si Si Si Si O O Si Si O O O O O Si O O Si O O O O O O O Hf O Hf Hf O Hf Hf Hf O Hf O O O O O O O Hf Hf O Hf Hf O O O O Hf O O O Hf O O O O Hf O O O O O Hf O O O Hf Hf Hf O Hf O O O Hf Hf O O O O O O O O O O Hf Hf O O O Hf O Tm O O O O O Tm Tm Tm Tm Tm O O O O O Tm O Tm O O O Tm O O Tm O Tm Tm O", "tags": "110111010000111101000011111101010110011010100010111110011111100110000001211121212222122121212111212211212112111221112111122221221122122221211122111111111111111111111111111111", "positions_angstrom": [[6.272, 3.992, 10.713], [2.279, 8.214, 13.115], [5.738, 10.232, 6.114], [9.966, 5.557, 14.025], [2.068, 4.925, 13.532], [4.975, 2.21, 9.464], [6.43, 6.566, 7.343], [8.925, 7.124, 10.54], [1.25, 0.537, 7.227], [0.655, 1.933, 5.107], [3.642, 8.702, 6.553], [6.142, 5.999, 8.864], [7.383, 1.757, 12.799], [5.244, 6.982, 9.778], [10.045, 1.364, 8.92], [4.623, 4.284, 15.733], [0.728, 7.141, 7.744], [2.281, 1.918, 9.222], [9.621, 7.134, 5.197], [8.644, 1.46, 8.082], [10.139, 5.967, 7.501], [3.02, 0.403, 5.434], [0.515, 4.911, 12.93], [5.199, -0.006, 14.559], [7.075, 6.071, 12.083], [6.602, 6.069, 15.14], [6.306, 8.004, 10.457], [0.527, 3.446, 17.004], [0.461, 9.756, 5.002], [5.06, 5.836, 15.538], [0.999, 1.764, 8.264], [0.137, 3.4, 12.663], [2.16, 6.698, 7.091], [0.842, 7.265, 9.36], [7.9, 8.536, 12.539], [4.944, 6.432, 6.628], [1.363, 0.512, 5.611], [7.612, 2.424, 8.942], [3.605, 2.172, 12.266], [7.773, 0.113, 7.856], [3.746, 1.181, 9.338], [8.379, 9.39, 5.685], [4.895, 4.823, 13.075], [7.14, 9.61, 6.742], [4.124, 10.233, 6.492], [3.674, 7.267, 7.263], [0.141, 9.636, 14.015], [10.28, 2.947, 6.092], [0.029, 7.26, 10.77], [7.581, 7.495, 11.412], [1.128, 9.25, 12.794], [6.443, 2.513, 10.073], [7.13, 6.913, 18.732], [0.056, 8.493, 7.148], [9.87, 8.713, 5.695], [3.417, 0.596, 12.128], [6.249, 9.306, 15.114], [0.317, 8.676, 11.501], [3.441, 4.335, 18.861], [1.47, 2.218, 17.415], [1.807, 0.241, 12.459], [9.252, 5.818, 6.145], [8.962, 2.128, 6.63], [4.666, 6.091, 11.025], [5.843, 5.066, 11.801], [9.746, 4.379, 5.501], [3.961, 7.389, 8.858], [6.796, 8.162, 7.406], [7.65, 5.815, 6.55], [4.055, 0.388, 7.985], [0.745, 3.134, 7.407], [3.678, 0.144, 10.579], [5.083, 6.394, 23.043], [5.048, 1.512, 20.772], [8.507, 5.295, 18.763], [8.774, 1.767, 17.05], [5.082, 2.51, 24.517], [8.537, -0.099, 19.477], [3.332, 3.806, 24.147], [10.262, 2.7, 20.37], [1.583, 2.51, 24.519], [6.834, 9.057, 24.144], [10.333, 0.027, 22.758], [6.832, 2.556, 22.562], [8.488, 1.388, 20.952], [5.085, 7.762, 24.514], [5.082, 10.202, 24.569], [8.772, 8.989, 20.882], [3.33, 2.555, 22.562], [3.46, 2.886, 20.366], [3.332, 9.056, 24.144], [5.086, 7.031, 20.803], [6.83, 3.806, 24.147], [1.744, 5.48, 18.996], [1.383, 9.028, 20.794], [1.625, 6.535, 20.868], [3.332, 0.028, 22.755], [10.234, 9.138, 18.808], [8.58, 6.392, 23.045], [10.336, 7.807, 22.558], [8.242, -0.221, 17.462], [8.598, 6.491, 20.868], [10.333, 9.054, 24.146], [10.066, 1.21, 18.972], [3.334, 5.279, 22.758], [7.011, 1.675, 18.69], [3.062, 7.062, 18.749], [1.582, 6.392, 23.042], [1.656, 1.529, 20.845], [4.427, 10.299, 13.098], [4.819, 1.483, 15.461], [8.583, 7.761, 24.516], [8.582, 10.203, 24.574], [6.782, 2.868, 20.402], [2.14, 1.976, 14.849], [8.648, 5.501, 16.802], [10.333, 2.554, 22.565], [3.425, 8.219, 16.544], [10.336, 7.786, 20.396], [2.949, 1.087, 16.402], [8.59, 3.892, 20.382], [5.084, 1.143, 23.044], [3.334, 7.805, 22.56], [1.582, 4.952, 24.57], [5.082, 4.952, 24.571], [7.051, 7.84, 20.548], [1.582, 1.142, 23.046], [8.584, 2.512, 24.519], [7.446, 2.814, 16.095], [6.634, 4.252, 18.632], [8.579, 4.952, 24.573], [6.831, 5.278, 22.757], [10.338, 6.334, 18.867], [6.836, 7.807, 22.559], [1.582, 7.761, 24.513], [6.835, 0.03, 22.756], [1.583, 10.202, 24.572], [3.151, 8.072, 20.528], [10.331, 3.806, 24.148], [1.372, 3.93, 20.235], [1.436, 7.754, 16.343], [4.006, 1.799, 18.112], [8.584, 1.144, 23.048], [10.33, 5.278, 22.759], [10.394, 6.4, 15.932], [5.108, 4.045, 20.724], [6.592, 0.774, 13.845], [7.326, 3.3, 13.238], [9.659, 0.73, 15.626], [0.649, 6.012, 11.678], [3.587, 3.304, 13.963], [10.446, 9.444, 16.573], [5.62, 2.927, 17.082], [8.113, 4.477, 14.783], [0.235, 1.606, 13.816], [10.093, 3.211, 15.698], [9.828, 3.514, 18.204], [3.739, 9.844, 15.398], [1.248, 4.897, 17.03], [6.801, 1.526, 11.297], [8.299, 9.743, 14.122], [6.675, 9.606, 19.852], [5.063, 5.71, 19.056], [2.077, 10.014, 17.298], [8.972, 8.121, 15.804], [3.963, 6.848, 14.85], [6.904, 7.929, 16.64], [4.978, 6.54, 17.017], [8.844, 1.067, 12.948], [5.186, 0.122, 18.867], [3.526, 9.819, 19.811], [3.292, 6.504, 12.824], [1.483, 0.028, 19.318], [5.039, 8.986, 17.56]]}, "notes_on_the_results": {"known_limit": "Where our DFT code holds a lanthanide's 4f shell in the core, it uses pslibrary's PAW files with an added f projector. That projector was set by agreement with VASP, so a repeat in VASP isn't wholly independent. "}, "run_times": ["melt and quench of 2 cells with the learned potential PET-MAD, 64 runs (174 atoms): 3,238 to 5,021 s each on 4 vCPUs (AMD EPYC).", "r²SCAN relaxation in our DFT code, 128 runs (174 atoms): 156 to 1,093 s each on 16 vCPUs (AMD EPYC, Intel Xeon).", "HSE06 single point in our DFT code, 4 runs (174 atoms): 609 to 1,750 s each on 16 vCPUs (AMD EPYC, Intel Xeon)."]}